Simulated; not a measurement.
{"formula": "Ag4Mg2F9", "space_group": "C2/c", "property": "band gap", "method": {"name": "HSE06, without phonons or spin–orbit coupling", "program": "dft", "known_error": "In our tests HSE06 and r²SCAN disagreed on which magnets are half-metals, as on Co₂MnSi and Co₂FeSi, and we have no test of one spin's gap against measurement."}, "notes": ["HSE06 exaggerates a metal's splitting of the spins, and can make a half-metal of one that really has no such gap, or no moments.", "The calculation keeps the crystal's symmetry, so it could miss a gap that needs orbitals or charges to order, or atoms to pair.", "The remaining notes are on the crystal's structure and ground state.", "Without a U, r²SCAN can turn an insulating oxide or halide with moments into a metal.", "r²SCAN can give a metal moments that are too large, or that the real one lacks, and can choose the wrong order."], "caution": "The crystal's structure or ground state is in some doubt; see the notes after the results.", "values": {"band_gap_eV": 0.0, "gap_of_one_spin_eV": 3.8, "sizes_of_the_largest_moments_within_atomic_spheres_μB": {"Ag": 0.23}}, "structure": {"cell": {"a": 10.009, "b": 5.7, "c": 14.678, "beta": 96.02}, "sites": [["Ag", "8f", 0.1641, 0.0164, 0.1923], ["Ag", "8f", 0.1761, 0.0302, 0.483], ["Mg", "8f", 0.0048, 0.4889, 0.8484], ["F", "4e", 0, 0.762, 0.25], ["F", "8f", 0.0013, 0.1997, 0.4058], ["F", "8f", 0.1278, 0.3776, 0.2562], ["F", "8f", 0.1399, 0.3296, 0.5997], ["F", "8f", 0.1601, 0.3583, 0.9223]], "relaxed_in": "r²SCAN", "starting_structure": "a calculated one from the Alexandria database"}, "ground_state": {"method": "r²SCAN", "program": "dft", "energy_above_hull_meV_per_atom": 70, "band_gap_eV": 0.0, "magnetic_order": "ferromagnetic", "kind_of_order_is_decided_in_this_method": false}, "notes_on_the_results": {"notes": ["It is a half-metal in HSE06: the majority spin has a gap of 3.80 eV, with the Fermi level about 0.7 eV above the gap's lower edge.", "In r²SCAN it is a half-metal too.", "The remaining notes are on the crystal's structure and ground state.", "The magnetic order is undecided, since the lowest states are too close to rank with confidence.", "The ground state's Fermi level lies about 0.2 eV below a gap of about 2.0 eV, with 2 holes between them for every 30 atoms."]}, "run_times": {"this_property": ["HSE06 single point with band energies (30 atoms, 50 k-points, bands at 11 k-points, spin-polarised): 2.0 min on 32 vCPUs (AMD EPYC).", "PBEsol+U single point (30 atoms, 9 k-points, spin-polarised): 17 s on 4 vCPUs (AMD EPYC).", "HSE06 single point (30 atoms, 50 k-points, spin-polarised): 64 s on 32 vCPUs (AMD EPYC).", "Together these used 1.7 vCPU-hours."]}}